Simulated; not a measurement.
{"formula": "Fr2LiMoF6", "space_group": "Fm-3m", "property": "a calculation that gave no result", "of": {"calculation": "magnetocrystalline anisotropy", "settings": {"functional": "r2SCAN", "self-consistent": false}}, "method": {"name": "magnetocrystalline anisotropy, for the crystal as relaxed in r²SCAN+U (U = 2.7 eV on Mo)", "program": "dft"}, "notes": ["The remaining notes are on the crystal's structure and ground state.", "Nearly all the compounds of Fr from which the hull is built are copies of like elements' compounds, so a missing competing phase is likelier than usual.", "The gap in r²SCAN+U may be too narrow, but a U on Mo or W can also open a gap in a crystal that is really a metal.", "r²SCAN+U can choose the wrong magnetic order, or give one to a crystal that really has none."], "caution": "The crystal's structure or ground state is in some doubt; see the notes after the results.", "structure": {"cell": {"a": 8.822}, "sites": [["Fr", "8c", 0.25, 0.25, 0.25], ["Li", "4a", 0, 0, 0], ["Mo", "4b", 0.5, 0.5, 0.5], ["F", "24e", 0.2628, 0, 0]], "relaxed_in": "r²SCAN+U (U = 2.7 eV on Mo)", "starting_structure": "a guess, made by putting other elements into another crystal's structure, with its cell estimated from like compounds, by learned potentials and a fit to DFT's volumes"}, "ground_state": {"method": "r²SCAN+U", "program": "dft", "energy_above_hull_meV_per_atom": 32, "magnetic_order": "ferromagnetic", "kind_of_order_is_decided_in_this_method": false}, "notes_on_the_results": {"notes": ["It gave no orbital moments. In r²SCAN the spin moments within atomic spheres are Mo 1.76, F 0.04 μB. This calculation leaves out the U, so its moments and gap differ from the ground state's. The net spin moment gives μ₀M = 0.20 T. Without spin–orbit coupling, and on a rough k-mesh, the gap is about 3.1 eV. The crystal and its order are cubic, so to second order in the coupling no direction is favoured. The fourth-order constant that is left isn't calculated. No orbital moments are given, since they come from second variation, which fails for this crystal. The finest k-mesh has 64 points, with a smearing of 0.05 eV.", "The remaining notes are on the crystal's structure and ground state.", "The magnetic order is undecided, since the lowest states are too close to rank with confidence.", "The gap depends on the order: in r²SCAN+U and on the same k-points, another state, with opposed spins and no net moment, has a gap that is 0.09 eV wider."]}, "run_times": {"this_calculation": ["r²SCAN single point with force-theorem magnetic anisotropy, stopped by an error (10 atoms, 4×4×4 k-mesh, spin-polarised): 6 s on 16 vCPUs (AMD EPYC).", "r²SCAN single point (10 atoms, 4×4×4 k-mesh, spin-polarised): 13 s on 4 vCPUs (Intel Xeon).", "Together these used 2.5 vCPU-minutes."]}}